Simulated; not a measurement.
{"fragment": "BH2", "formula": "BH2", "face": "Ni(111)", "about": "Part of a network of reactions for the thermal atomic layer deposition of Ni on itself. The slab was cut from the crystal at rev-vdW-DF2's lattice (a = 3.497 Å), and is 6.1 Å thick, with its lowest 50% of atoms held. It's a magnet in rev-vdW-DF2, with up to 0.7 μB on an atom, and the learned potentials that proposed its structures take no spin. In rev-vdW-DF2's tests of this slab with Cl, CO and an adatom, a finer k-mesh than the energies' moved an energy of adsorption by up to 0.01 eV (0.8%), a wider cell (where the site was the same) by 0.007 eV (0.4%), and more held layers by 0.01 eV (0.6%), where the percentages are of those energies' mean size. r²SCAN+rVV10 makes the clean slab a stronger magnet than rev-vdW-DF2 does (0.81 μB an atom against 0.65), and can stand apart on it: counted from CH₄ and H₂, it puts a C atom 0.48 eV higher, against at most 0.13 on the pure metals without spin.", "method": "Plane-wave PAW DFT. rev-vdW-DF2 made the structures and vibrations, from starts that learned potentials proposed, and r²SCAN+rVV10, optB88-vdW and RPBE are single points on those structures. optB88-vdW is close kin to rev-vdW-DF2, so their agreement shows little, and RPBE has no dispersion, so it binds large fragments too weakly. A star marks what is adsorbed. Each fragment is alone in its cell on a clean face, where a film that grows is crowded and rough. Energies are electronic, with no zero-point energy unless they say so. The slab is Ni64, with its lowest 32 atoms held, in a cell of 0.85 nm² by 22.5 Å, with a dipole correction. Its k-mesh is 2×2 shifted for structures and 3×3 shifted for energies, which are extrapolated from a Gaussian smearing of 0.2 eV. Each energy had a search for lower electronic states. rev-vdW-DF2's also tested for a magnet, and the other methods have spin only where it found one. Free molecules and solids were relaxed in rev-vdW-DF2 too, in cells and meshes of their own, and each method has one cutoff for them and the slab. Atoms count as bonded within 1.22 times the sum of their covalent radii plus 0.1 Å, and hollows of different stacking aren't told apart. Wavenumbers are with the slab held still, so by the reduced mass the stretch of a bond to one of its atoms is too low, by up to about half where that atom is much the lighter.", "search": "The learned potential PET-MAD relaxed 32 starts, which were made by docking it at random sites. It then tried 16 changes to the lowest. Another learned potential relaxed 96 more starts. DFT relaxed 3 of the proposed structures.", "known_errors": ["Against 9 binding energies of H, O and small molecules on Ru, Rh and Ir, derived from measurements, the mean absolute error was 0.33 eV (29% of the mean size) in rev-vdW-DF2, 0.49 (43%) in r²SCAN+rVV10, 0.33 (29%) in optB88-vdW and 0.29 (25%) in RPBE. In rev-vdW-DF2, all of them were too strong. RPBE's error is mostly that of NH₃ and two alkanes, which it binds too weakly or not at all. In rev-vdW-DF2, 7 differences between them of over 0.2 eV (0.61 on average) were 25% off, and 100% had the right sign. So rev-vdW-DF2 missed our pass mark (0.2 eV and 25%, with differences under 50% off and 85% right in sign). Trends between faces are barely tested. No measured case had a halogen, a precursor or a large ligand, or was on Mo or a compound.", "A random 75 early fragments were searched again, about three times as hard and from another seed. In rev-vdW-DF2 that found a state over 0.1 eV lower (3% of a mean formation energy) in 6 of them, by at most 0.8 eV. The larger ones among them had had about 50 to 65 starts on PET-MAD, where later ones have 112."], "first_starts_that_became_something_else_on_PET-MAD": {"BH* + H*": 2}, "formation_energy_eV": {"reaction": "BH3(g) → BH2* + 0.5 H2(g)", "rev-vdW-DF2": -1.81, "r²SCAN+rVV10": -1.86, "optB88-vdW": -1.67, "RPBE": -1.35, "range": "0.51 eV, 30% of their mean size (0.19 eV without RPBE)", "signs": "agree"}, "in_rev-vdW-DF2": {"bonded": "B to 3 Ni; H to 1 Ni", "bonds_to_the_slab_Å": {"B1–Ni(s)": [1.95, 2.03, 2.03], "H3–Ni(s)": [1.58]}, "own_bonds_Å": {"B1–H2": 1.2, "B1–H3": 1.36}, "bader_charge_e": -0.08, "bader_charges_e": {"B1": 0.8, "H2": -0.53, "H3": -0.35}, "work_function_eV": {"clean": 5.33, "with_it": 5.31}, "d_band_centre_of_the_bonded_atoms_when_clean_eV": -1.46, "moment_of_the_cell_μB": {"clean": 41.45, "with_it": 40.5}, "largest_move_of_a_slab_atom_Å": 0.09, "wavenumbers_cm-1": "218 322 345 512 541 609 1308 1724 2525", "poses_and_their_eV_above_it_on_the_structures_mesh": [["B to 3 Ni; H to 1 Ni", 0.0], ["B to 3 Ni; H to 1 Ni", 0.02], ["B to 3 Ni; H to 1 Ni (×2)", 0.2]], "structure_Å": "B1 0.00 0.00 1.44; H2 -0.44 -0.23 2.54; H3 1.17 0.66 1.65; Ni(s) 1.21 0.69 0.08; Ni(s) -1.31 0.66 0.04; Ni(s) -0.08 -1.47 0.05"}, "run_times": ["a search for a fragment's poses with the learned potential PET-MAD (67 atoms): 81 s on 16 vCPUs (AMD EPYC).", "relaxations with a learned potential, and not DFT (67 atoms): 9 s on one shared H100.", "rev-vdW-DF2 relaxation of a slab, 4 runs (64 to 67 atoms): 78 to 224 s each on 16 vCPUs (AMD EPYC, Intel Xeon).", "rev-vdW-DF2 single point on a slab, with a search for lower electronic states, 3 runs (64 to 67 atoms): 145 to 211 s each on 16 vCPUs (AMD EPYC, Intel Xeon).", "r²SCAN+rVV10 single point on a slab, with a search for lower electronic states, 2 runs (64 to 67 atoms): 515 to 550 s each on 16 vCPUs (AMD EPYC, Intel Xeon).", "optB88-vdW single point on a slab, with a search for lower electronic states, 2 runs (64 to 67 atoms): 158 to 171 s each on 16 vCPUs (AMD EPYC).", "RPBE single point on a slab, with a search for lower electronic states, 2 runs (64 to 67 atoms): 168 to 316 s each on 16 vCPUs (AMD EPYC, Intel Xeon).", "rev-vdW-DF2 force constants of an adsorbate by finite differences in the DFT code (67 atoms): 554 s on 16 vCPUs (AMD EPYC)."]}